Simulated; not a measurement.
{"formula": "C8H9F8N4NiP", "space_group": "P4/nmm", "property": "band gap", "method": {"name": "HSE06, without phonons or spin–orbit coupling", "program": "dft", "known_error": "In our tests on 44 magnetic insulators of 3d metals, HSE06 missed the measured gap, mostly an edge of absorption, by 0.7 eV on average, and was usually too wide."}, "notes": ["Whether the gap is direct is judged in the zone of the magnetic cell, which is twice as large as the crystal's primitive cell and folds its bands.", "Excitations within a partly filled d shell can absorb light far below this gap.", "The remaining notes are on the crystal's structure and ground state.", "r²SCAN+rVV10 can choose the wrong magnetic order, or give one to a crystal that really has none."], "values": {"band_gap_eV": 3.66, "gap_type": "direct", "least_direct_gap_eV": 3.66}, "structure": {"origin_choice": 2, "cell": {"a": 9.747, "c": 6.296}, "sites": [["Ni", "2a", 0.75, 0.25, 0], ["C", "16k", 0.0246, 0.5756, 0.1723], ["P", "2c", 0.25, 0.25, 0.4012], ["N", "8g", 0.1005, 0.8995, 0], ["H", "2b", 0.75, 0.25, 0.5], ["H", "16k", 0.0442, 0.6357, 0.3131], ["F", "2c", 0.25, 0.25, 0.1462], ["F", "2c", 0.25, 0.25, 0.6578], ["F", "4f", 0.75, 0.25, 0.3216], ["F", "8i", 0.25, 0.0832, 0.4023]], "relaxed_in": "r²SCAN+rVV10", "starting_structure": "a measured one from the Crystallography Open Database"}, "ground_state": {"method": "r²SCAN+rVV10", "program": "dft", "energy_above_hull_meV_per_atom": 182, "band_gap_eV": 2.16, "magnetic_order": "antiferromagnetic"}, "run_times": {"this_property": ["HSE06 single point with band energies (124 atoms, 4 k-points, bands at 1 k-point, spin-polarised): 51 s on 32 vCPUs (AMD EPYC)."]}}